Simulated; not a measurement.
{"formula": "Hf2Ru3Sn", "space_group": "P4/mmm", "property": "Mössbauer parameters", "of": {"nucleus": "119Sn"}, "method": {"name": "r²SCAN", "program": "dft", "known_error": "In our tests its isomer shifts missed 27 measured ones by 0.12 mm/s on average, and its splittings were typically a quarter off, and too large for tin(II)."}, "notes": ["The parameters are for atoms at rest. Velocities are for the γ ray of 23.87 keV. The splitting has the sign of eQVzz, for the excited level's tabulated quadrupole moment Q of −132 mb (Stone, IAEA, INDC(NDS)-0833, 2021).", "The isomer shift is against CaSnO₃ or SnO₂, from the density at the nucleus by a straight line that is fitted to the measured shifts of 27 sites. How well it ranks similar crystals hasn't been tested.", "Spin–orbit coupling is left out, which can move the gradients at and beside Hf and Sn. In our tests it moved some heavy elements' by next to nothing, and Bi's in Bi₂Se₃ by over half."], "values": {"sites": {"Sn": {"isomer_shift_mm_per_s": 1.25, "quadrupole_splitting_mm_per_s": 0.69, "Vzz_1e21_V_per_m2": -8.38, "asymmetry": 0, "Vzz_axis": "along c"}}}, "structure": {"cell": {"a": 3.242, "c": 9.534}, "sites": [["Hf", "2g", 0, 0, 0.1696], ["Ru", "1c", 0.5, 0.5, 0], ["Ru", "2h", 0.5, 0.5, 0.3341], ["Sn", "1b", 0, 0, 0.5]], "relaxed_in": "r²SCAN", "starting_structure": "a calculated one from the Alexandria database"}, "ground_state": {"method": "r²SCAN", "program": "dft", "energy_above_hull_meV_per_atom": 92, "magnetic_order": "none"}, "notes_on_the_results": {"notes": ["By Löwdin's projections, Sn's valence shell holds 1.21 s and 2.71 p electrons, of which the p orbital along the axis of Vzz holds 0.99 electrons, and the two across it 0.86 each on average. These counts move charge from anions to cations, so they compare only between sites with like neighbours, and to about 0.03 electron. In our tests an imbalance of under 0.2 electron followed the gradient poorly. In a few test crystals an s electron was worth about +3.6 mm/s of shift, and a p electron −0.4."]}, "run_times": {"this_property": ["r²SCAN single point with electric field gradients (6 atoms, 3,888 k-points): 22 s on 16 vCPUs (Intel Xeon).", "r²SCAN single point with electric field gradients (6 atoms, 1,960 k-points): 18 s on 4 vCPUs (AMD EPYC).", "r²SCAN single point (6 atoms, 864 k-points): 15 s on 4 vCPUs (AMD EPYC).", "Together these used 8.1 vCPU-minutes."]}}